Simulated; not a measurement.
{"formula": "TeO2", "space_group": "P4_12_12", "property": "a dopant's or impurity's charge states, levels and formation energy", "of": {"defect": "B on Te's site"}, "series": ["Guests on Te's site in TeO2 (P4_12_12)", "B on Te's site in different crystals"], "results": {"r²SCAN": {"method": {"name": "r²SCAN supercell at one k-point, searched from several starting structures in PBEsol, corrected for its size, and set against HSE06's band edges, with the energies of the states that are stable or nearly so from a larger supercell of 96 atoms", "program": "VASP 6.6.1 for the supercells and the alignment of the band edges, and our DFT code for the host's permittivities, gap in HSE06 and competing phases, with our own scripts for the search, the relaxations and the size correction", "known_error": "As it's run here, against 16 measured levels of s and p elements on a site (12 in Si or Ge), this method was 0.09 eV off on average, or 7% of the gap (34% at worst), where guessing mid-gap is 31% off. That passed our mark. It gave no value for 2 more. The tests of the method as it's run here weren't blind: the calculation, and our rules for which values count, were refined after results on those cases had been seen, though nothing was fitted to them. Formation energies were checked only for 8 interstitial 3d metals in Si, and were 0.43 eV (16%) from measured ones on average, and mostly too low.", "formation_energies": "They are VASP's, all lowered by 0.10 eV, which is our DFT code's difference from it on single points at a charge of −1, each with its own elements. That is because VASP's PAW files here are lighter."}, "values": {"host_band_gap_in_HSE06_eV": 4.17, "stable_charges": null, "transition_levels": [{"charges": "+1/-1", "above_valence_band_eV": 0.84, "below_conduction_band_eV": 3.32}, {"charges": "-1/-3", "above_valence_band_eV": null, "below_conduction_band_eV": null}], "formation_energy_with_fermi_level_at_valence_band_top_eV": {"+1": 1.57, "0": 3.13, "-1": 3.26, "-2": 7.26, "-3": null}, "formation_energy_with_fermi_level_in_mid_gap_eV": 1.17, "growth_for_these_energies": {"favours_the_defect": "most", "chemical_potentials_from_elements_at_0_K_eV": {"B": -4.7, "Te": -0.97}, "in_equilibrium_with": ["O₂ gas at 1000 K and 1 bar", "solid B₂O₃ from the Materials Project"]}}, "bader_charges": {"method": "Bader's partition of r²SCAN's density in our DFT code, on VASP's structures and spins, in units of e. They are usually much smaller than formal charges.", "by_the_cell's_charge": {"+1": {"guest": 2.42, "atom_that_it_replaces": 2.48, "nearest_neighbours": [{"element": "O", "count": 3, "mean_charge": -1.24, "in_the_perfect_crystal": -1.24}]}, "−1": {"guest": 2.43, "atom_that_it_replaces": 2.48, "nearest_neighbours": [{"element": "O", "count": 3, "mean_charge": -1.46, "in_the_perfect_crystal": -1.24}]}, "−3": {"guest": 2.42, "atom_that_it_replaces": 2.48, "nearest_neighbours": [{"element": "O", "count": 3, "mean_charge": -1.48, "in_the_perfect_crystal": -1.24}]}}}, "second_code": {"method": "Our DFT code repeated the stable states in r²SCAN as single points on VASP's structures and spins, with its own PAW files and its own energies of the elements. It then searched each for a lower electronic state, with the spin free and the atoms held. The structures, the band edges, any change in a larger supercell and any hydrogen-like estimate are taken from the first calculation, so those aren't checked.", "levels_above_valence_band": {"(+1/−1)": {"VASP_eV": 0.84, "dft_eV": 0.88, "difference_as_percent_of_the_gap": 0.8}}, "formation_energy_from_the_elements_in_mid_gap": {"VASP_eV": -2.45, "dft_eV": -2.55, "difference_as_percent": -4.0}, "search_by_charge": {"+1": "It found no state more than 0.05 eV lower.", "−1": "It found no state more than 0.05 eV lower.", "−3": "It found no state more than 0.05 eV lower."}}}, "HSE06": {"method": {"name": "HSE06 supercell at one k-point, with the atoms relaxed from where r²SCAN left them after a search in PBEsol, and also from where the other hybrid did, and corrected for its size, with r²SCAN's changes of energy in a larger supercell of 96 atoms", "program": "Our DFT code, after the semilocal runs in VASP 6.6.1, with our own scripts for the search, the relaxations and the size correction", "known_error": "As it's run here, against 18 measured levels of s and p elements on a site (13 in Si or Ge), this method was 0.08 eV off on average, or 9% of the gap (36% at worst), and mostly too high, where guessing mid-gap is 32% off. That passed our mark. The tests of the method as it's run here weren't blind: the calculation, and our rules for which values count, were refined after results on those cases had been seen, though nothing was fitted to them."}, "values": {"host_band_gap_eV": 4.2, "stable_charges": null, "transition_levels": [{"charges": "+1/-1", "above_valence_band_eV": 0.83, "below_conduction_band_eV": 3.37}, {"charges": "-1/-3", "above_valence_band_eV": null, "below_conduction_band_eV": null}]}}, "DD-RSH-CAM": {"method": {"name": "DD-RSH-CAM supercell at one k-point, with the atoms relaxed from where r²SCAN left them after a search in PBEsol, and also from where the other hybrid did, and corrected for its size, with r²SCAN's changes of energy in a larger supercell of 96 atoms", "program": "Our DFT code, after the semilocal runs in VASP 6.6.1, with our own scripts for the search, the relaxations and the size correction", "known_error": "As it's run here, against 16 measured levels of s and p elements on a site (13 in Si or Ge), this method was 0.10 eV off on average, or 10% of the gap (42% at worst), and mostly too high, where guessing mid-gap is 31% off. That passed our mark. It gave no value for 2 more. The tests of the method as it's run here weren't blind: the calculation, and our rules for which values count, were refined after results on those cases had been seen, though nothing was fitted to them."}, "values": {"host_band_gap_eV": 4.97, "stable_charges": null, "transition_levels": [{"charges": "+1/-1", "above_valence_band_eV": 1.21, "below_conduction_band_eV": 3.76}, {"charges": "-1/-3", "above_valence_band_eV": null, "below_conduction_band_eV": null}]}}}, "formation_energy_from_the_elements_in_mid_gap": {"about": "The guest comes from its element at 0 K, and any atom that it replaces returns to its own, so no compound limits their chemical potentials. The Fermi level is in the middle of HSE06's gap, and each method has its own lowest charge there. The elements have r²SCAN's structures and magnetic orders in each method, but for weak moments and moves worth under 0.05 eV, and any change that r²SCAN found in a larger supercell is added in each. Unless it's noted otherwise, the r²SCAN and rev-vdW-DF2 values are VASP's, shifted by our DFT code's difference from it on single points in r²SCAN. The HSE06 value comes from the same code and supercells as its levels, with no dispersion forces. The rev-vdW-DF2 value comes from single points in VASP on r²SCAN's structures and spins, at each charge within 0.5 eV of the lowest in r²SCAN. HSE06's and rev-vdW-DF2's formation energies haven't been checked against measurements.", "r²SCAN": {"program": "VASP, shifted towards our DFT code", "charge": -1, "energy_eV": -2.55}, "HSE06": {"program": "our DFT code", "charge": -1, "energy_eV": -2.84, "by_charge_with_fermi_level_at_valence_band_top_eV": {"+1": -2.4, "−1": -0.74}}, "rev-vdW-DF2": {"program": "VASP, shifted towards our DFT code", "charge": -1, "energy_eV": -2.29}, "agreement": {"on_the_sign": "they agree", "spread_eV": 0.55, "spread_as_percent_of_the_mean_size": 21}}, "explaining_quantities": {"about": "These are for the first supercell, and the charges that came out stable, except those whose energy is only an estimate. Each functional relaxes from the last one's structure, and stops once it's predicted to gain under 8 meV more (16 in r²SCAN, after its first step), so distances may be a few hundredths of an Å off its own minimum, or still the last one's. One k-point can split bonds that should be equal, by as much as 6% for a soft centre in a narrow gap, and so a splitting of that size doesn't show a real distortion. A guest's move off its site may be false too. Orbitals are Kohn–Sham ones at the supercell's one k-point, which misses the band edges, and count from that functional's own valence-band top with no correction for the cell's charge, so they aren't transition levels. The nearest atoms needn't all be bonded.", "host_band_edges_on_r²SCAN's_structure_with_the_mean_potentials_aligned": {"r²SCAN": {"valence_band_top_eV": 0.0, "conduction_band_bottom_eV": 3.41}, "HSE06": {"valence_band_top_eV": -0.56, "conduction_band_bottom_eV": 3.61}}, "host_static_permittivity_in_r²SCAN_principal_values": [19.5, 19.5, 24.2], "r²SCAN": {"moments_and_shares": "within VASP's atomic spheres", "nearest_atoms_of_the_replaced_atom_Å": {"O": [1.88, 1.88, 2.12, 2.12]}, "by_charge": {"+1": {"is_settled": false, "nearest_atoms_Å": {"O": [1.35, 1.39, 1.42, 2.37]}, "guest_off_its_site_Å": 0.81, "largest_move_of_a_host_atom_Å": 1.5, "the_cell's_moment_μB": 0, "highest_filled_orbital": {"eV": -0.03, "percent_on_the_guest": 0}, "lowest_empty_orbital": {"eV": 3.14, "percent_on_the_guest": 2}}, "-1": {"is_settled": false, "nearest_atoms_Å": {"O": [1.35, 1.35, 1.41, 2.95]}, "guest_off_its_site_Å": 1.34, "largest_move_of_a_host_atom_Å": 0.62, "the_cell's_moment_μB": 0, "highest_filled_orbital": {"eV": -0.01, "percent_on_the_guest": 0}, "lowest_empty_orbital": {"eV": 3.56, "percent_on_the_guest": 0}}, "-3": {"is_settled": false, "nearest_atoms_Å": {"O": [1.37, 1.38, 1.38, 2.65]}, "guest_off_its_site_Å": 1.35, "largest_move_of_a_host_atom_Å": 0.75, "the_cell's_moment_μB": 0, "highest_filled_orbital": {"eV": 1.5, "percent_on_the_guest": 0}, "lowest_empty_orbital": {"eV": 3.38, "percent_on_the_guest": 0}}}}, "HSE06": {"moments_and_shares": "Hirshfeld's and Voronoi's, in our DFT code", "nearest_atoms_of_the_replaced_atom_Å": {"O": [1.87, 1.87, 2.11, 2.11]}, "by_charge": {"+1": {"is_settled": false, "nearest_atoms_Å": {"O": [1.39, 1.42, 2.37]}, "guest_off_its_site_Å": 0.8, "largest_move_of_a_host_atom_Å": 1.51, "the_cell's_moment_μB": 0, "highest_filled_orbital": {"eV": -0.06, "percent_on_the_guest": 0}, "lowest_empty_orbital": {"eV": 4.17, "percent_on_the_guest": 2}}, "-1": {"is_settled": false, "nearest_atoms_Å": {"O": [1.35, 1.35, 1.42, 2.95]}, "guest_off_its_site_Å": 1.32, "largest_move_of_a_host_atom_Å": 0.6, "the_cell's_moment_μB": 0, "highest_filled_orbital": {"eV": -0.09, "percent_on_the_guest": 0}, "lowest_empty_orbital": {"eV": 4.4, "percent_on_the_guest": 0}}, "-3": {"is_settled": false, "nearest_atoms_Å": {"O": [1.37, 1.38, 1.38, 2.65]}, "guest_off_its_site_Å": 1.35, "largest_move_of_a_host_atom_Å": 0.74, "the_cell's_moment_μB": 0, "highest_filled_orbital": {"eV": 1.6, "percent_on_the_guest": 0}, "lowest_empty_orbital": {"eV": 4.21, "percent_on_the_guest": 0}}}}, "DD-RSH-CAM": {"moments_and_shares": "Hirshfeld's and Voronoi's, in our DFT code", "nearest_atoms_of_the_replaced_atom_Å": {"O": [1.85, 1.85, 2.09, 2.09]}, "by_charge": {"+1": {"is_settled": false, "nearest_atoms_Å": {"O": [1.32, 1.38, 1.4, 2.33]}, "guest_off_its_site_Å": 0.78, "largest_move_of_a_host_atom_Å": 1.51, "the_cell's_moment_μB": 0, "highest_filled_orbital": {"eV": -0.08, "percent_on_the_guest": 0}, "lowest_empty_orbital": {"eV": 4.99, "percent_on_the_guest": 1}}, "-1": {"is_settled": false, "nearest_atoms_Å": {"O": [1.34, 1.34, 1.41, 2.96]}, "guest_off_its_site_Å": 1.34, "largest_move_of_a_host_atom_Å": 0.62, "the_cell's_moment_μB": 0, "highest_filled_orbital": {"eV": -0.17, "percent_on_the_guest": 0}, "lowest_empty_orbital": {"eV": 5.19, "percent_on_the_guest": 0}}, "-3": {"is_settled": false, "nearest_atoms_Å": {"O": [1.36, 1.36, 1.37, 2.64]}, "guest_off_its_site_Å": 1.37, "largest_move_of_a_host_atom_Å": 0.76, "the_cell's_moment_μB": 0, "highest_filled_orbital": {"eV": 1.61, "percent_on_the_guest": 0}, "lowest_empty_orbital": {"eV": 4.99, "percent_on_the_guest": 0}}}}}, "structure": {"host": {"relaxed_in": "r²SCAN", "relaxed_by": "our DFT code", "cell": {"a": 4.844, "c": 7.703}, "sites": [["Te", "4a", 0.0299, 0.0299, 0], ["O", "8b", 0.1388, 0.2619, 0.1841]], "starting_structure": "a measured one from the Crystallography Open Database"}, "defect_in_r²SCAN": {"supercell_vectors_Å": [[-9.689, 0.0, 0.0], [0.0, -9.689, 0.0], [-4.844, -4.844, 7.703]], "the_16_nearest_atoms_from_the_guest_by_charge_Å": {"+1, not settled": [["O", 0.06, 0.85, 1.04], ["O", 0.66, -1.22, -0.06], ["O", -0.68, 0.28, -1.21], ["O", -1.57, 1.44, -1.03], ["O", -1.94, -0.95, 1.87], ["Te", 1.45, -2.43, 1.27], ["Te", 1.62, 2.28, 1.37], ["O", 2.81, 1.29, -1.14], ["Te", -0.85, -0.37, 3.26], ["O", 0.48, -2.0, 2.8], ["O", 2.87, -0.92, 1.77], ["O", 1.0, 3.37, -0.03], ["Te", 1.95, 2.08, -2.6], ["O", -0.03, -3.79, 0.79], ["O", -1.33, -1.8, -3.17], ["O", 0.54, 2.84, 2.82]], "-1, not settled": [["O", 0.33, 0.12, 1.3], ["O", 0.84, -0.22, -1.04], ["O", -1.38, 0.14, -0.25], ["O", 1.65, 2.35, 0.69], ["Te", 2.38, 0.93, -1.66], ["Te", 1.98, 1.09, 2.06], ["Te", -2.47, 0.77, -1.71], ["O", -0.86, 2.08, -2.19], ["O", 1.73, -2.75, 0.6], ["O", 3.47, 0.32, -0.23], ["Te", -0.07, 3.58, 0.27], ["Te", -2.73, 1.06, 2.19], ["O", -1.97, -0.4, -3.07], ["O", -0.82, -2.82, -2.2], ["O", -1.59, -2.12, 2.75], ["O", -3.22, 2.14, 0.72]], "-3, not settled": [["O", -0.1, 0.46, -1.29], ["O", 0.44, -1.3, 0.13], ["O", -0.27, 0.8, 1.09], ["O", 2.2, 1.46, -0.34], ["Te", 1.1, 2.04, -1.78], ["Te", 0.42, -2.14, 2.12], ["Te", 0.82, 2.24, 1.96], ["O", -2.77, 1.59, -0.09], ["O", 2.08, -0.78, 2.61], ["O", -2.11, -1.68, -2.25], ["Te", 3.52, -0.19, 0.17], ["Te", 1.09, -2.8, -1.89], ["O", 0.32, 3.48, 0.61], ["O", 1.76, 0.99, -3.22], ["O", 2.73, -1.48, -2.33], ["Te", -1.68, -0.41, -3.59]]}}}, "notes": {"on all the methods": ["Charges from +1 to −3 were calculated, in a supercell of 48 atoms whose images lie 9.7 Å apart. There, at one mean-value k-point, away from Γ, VASP relaxed 62 defect structures with PBEsol, and then, with r²SCAN, the best at each charge that the defect held. A relaxation stops, often at its first step in the second functional, once it is predicted to gain under 4 meV more in the first or 8 meV in the second (16 after its first step), and that gain is counted. One that runs out of steps may have up to 50 meV left. The size correction (after Kumagai and Oba) uses a static permittivity of 19 to 24 by axis. Of the structures in PBEsol, 36 began from random distortions, at charges of +1, −1 and −3, and ten of these came to no usable end. Where PBEsol left other forms near the best there, the lowest few were relaxed in r²SCAN too. Last, five in PBEsol began from the best structure of a nearby charge. That stage, with its finds carried to nearby charges, lowered the first supercell's own state by 1.16 eV at −2 and 0.66 eV at −3.", "At a charge of +1 at least one starting structure didn't settle, or moved atoms too far out for this cell, and is left out. At a charge of −3 the search's last stage found a form 0.3 eV lower in PBEsol. It isn't counted, since it moved atoms too far out for this cell, may have distorted the crystal as a whole, or didn't settle in r²SCAN, so such a state isn't ruled out, and the energy and levels at that charge may be off by as much.", "This B has no valence electron left to give once the defect's charge is −1, so at +1 the further holes are on the host's atoms.", "Only the nearest neighbours are listed, so longer bonds may be left out.", "Every value leaves out spin–orbit coupling, which in r²SCAN narrows the host's gap by 0.09 eV (3%).", "The host was relaxed with its symmetry kept. On a coarser k-mesh that both codes took, VASP's gap with the supercell's PAW files differs from our DFT code's in HSE06 by +0.014 eV (+0.3%), and in DD-RSH-CAM by −0.061 eV (−1.2%). The conduction-band bottom is set by our DFT code's gap, so depths below it from VASP's cells would change by as much against VASP's own.", "DD-RSH-CAM's share of exact exchange comes from the electronic permittivity in r²SCAN, and wasn't made self-consistent. Fitted to the screening in the random-phase approximation on r²SCAN's bands, its inverse range is 1.34 Å⁻¹.", "The search can still miss a lower structure. In 91 settled defects of a random sample, twelve further random starting structures at each charge that they held lowered the least energy at some Fermi level by over 0.1 eV in 11, in r²SCAN's first supercell. The median of those falls was 0.4 eV (17% of the gap), and the largest 1.9 eV. Counting unstable charges too, 27 of 424 states fell by over 0.1 eV. This record's values include no such further random structures.", "To scale any error here, 0.1 eV is 2.4% of this crystal's gap in HSE06. The tests and other runs of ours that the methods' notes cite mostly used earlier builds of the programs."], "on r²SCAN": ["Aligned by the mean electrostatic potential, HSE06's valence-band top lies 0.56 eV below r²SCAN's, and its conduction-band bottom 0.20 eV above r²SCAN's, whose gap is 3.41 eV with the supercell's settings. Unless it is said below, a deep level stays put while those edges move, so its depth changes by that edge's shift.", "With r²SCAN, VASP also relaxed the states that are stable or nearly so in a larger supercell, of 96 atoms whose images lie 12.4 Å apart, and corrected them likewise. That changed their energies by +0.10 eV at +1, +0.01 eV at 0, +0.07 eV at −1, +0.07 eV at −2, +0.13 eV at −2 with the hole trapped, +0.12 eV at −2 with the hole trapped in another way, +0.13 eV at −2 with the hole trapped in another way and −0.24 eV at −3. The results include those changes, while the structures are the first cell's. Any other charge takes the change of the nearest one that was repeated without a trapped carrier. Counting from the valence-band top, the first cell alone gave (+1/−1) at 0.86 eV; (−1/−3) at 3.64 eV. Not all of that is settled. A still larger cell might move (−1/−3) by up to as much again, either way.", "The level (+1/−1) takes more than one electron at once (negative U), and there the charge 0 lies 0.72 eV higher.", "At a charge of −3, it has 3 O at 1.38 Å, where Te had 4 O at 1.88 to 2.13 Å (of which 1 O is now 3.19 Å away), and lies 1.4 Å off the site, and 3 O atoms have moved 0.6 to 0.7 Å off their sites. At a charge of −1, it has 3 O at 1.35 to 1.41 Å, where Te had 4 O at 1.88 to 2.13 Å (of which 1 O is now 3.31 Å away), and lies 1.3 Å off the site. At a charge of +1, it has 3 O at 1.35 to 1.42 Å, where Te had 4 O at 1.88 to 2.13 Å (of which 1 O is now 2.37 Å away), and lies 0.8 Å off the site, and one O atom has moved 1.5 Å towards the defect's site, and two O have formed a bond of 1.48 Å.", "At a charge of −3 a lower form was found that couldn't be counted, so its energy and levels aren't settled.", "These numbers aren't settled, and are only for information. The charges that came out stable are +1, −1 and −3. With the Fermi level at the valence-band top, the formation energy came out at 10.23 eV at a charge of −3. Counted from the valence-band top, the runs put the level (−1/−3) at 3.48 eV.", "O₂ is taken as no richer than at 1000 K and 1 bar, and all else is at 0 K. With the Fermi level less than 0.91 eV below the conduction-band bottom its energy is below zero, so it would form until it had pushed the Fermi level back.", "The size correction reaches 1.8 eV in the first supercell, so the energy at a charge of −3 is less sure. HSE06 often makes so wide a gap too narrow, by a few tenths of an eV or, in the widest, by over 2 eV, so levels may lie further from one edge or both than is given, and one just inside the true gap may be missed. The edges' error also passes into the formation energies of charged states, and of those with a shallow or localised carrier.", "The chemical potentials rest on energies at 0 K in r²SCAN, by our DFT code, of the elements, the host and any competing phases, each relaxed within its symmetry and searched for lower magnetic states in small cells. Those phases were picked from lists of known and predicted crystals by earlier calculations and learned potentials' estimates, so one may have been missed. Unmeasured cells that seem to be only the host with a little of the guest weren't counted.", "Between the charges +1 and −1 this B's Bader charge changes by only 0.01 e, so the carriers that make that difference probably lie mostly on the host's atoms.", "Between the charges −1 and −3 this B's Bader charge changes by only 0.01 e, so the carriers that make that difference probably lie mostly on the host's atoms."], "on HSE06": ["Our DFT code then relaxed the perfect cell and seven of the defect's structures in HSE06, on the same lattice. The perfect cell's atoms moved by up to 0.02 Å, which gained 0.09 eV, and the defect's structures were given the same moves beforehand. The valence-band top and the gap of 4.20 eV are HSE06's by our DFT code for the crystal's own cell, whose atoms were relaxed likewise, but on a k-mesh and with its symmetry kept. That widened the gap by 0.03 eV.", "The study in r²SCAN has these doubts. At a charge of −3 a lower form was found that couldn't be counted, so its energy and levels aren't settled. The hybrid started only from its structures and what those became in the other hybrid, so a level beside a charge of −3 isn't settled here either.", "At each structure's end our DFT code searched for a lower electronic state, with the net spin free. The atoms were held in that search, so it can miss a state that is lower only once they have moved. For the states that count it found none more than 0.03 eV lower.", "At a charge of 0 the defect was also relaxed from the structure and spin that it has in DD-RSH-CAM, which gave no clearly lower state that it holds tightly.", "With r²SCAN, VASP also relaxed the states that are stable or nearly so in a larger supercell, of 96 atoms whose images lie 12.4 Å apart, and corrected them likewise. That changed their energies by +0.10 eV at +1, +0.01 eV at 0, +0.07 eV at −1, +0.07 eV at −2 and −0.24 eV at −3. HSE06 wasn't run in that cell, and its energies at those charges are given the same changes. A still larger cell might move a level by up to as much again, either way. Any other charge takes the change of the nearest one that was repeated without a trapped carrier. Where its own hole is spread and not trapped, that state takes the change of the one without it.", "As the Fermi level rises through the gap, the defect's charge seems to go from +1 to −1, then −3. (+1/−1) lies 0.83 eV above the valence-band top and 3.37 eV below the conduction-band bottom. It takes more than one electron at once (negative U), and there the charge 0 lies 0.40 eV higher. (−1/−3) isn't settled, and came out 3.43 eV above the valence-band top and 0.77 eV below the conduction-band bottom. It takes more than one electron at once (negative U), and there the charge −2 lies 0.59 eV higher.", "Counting from the valence-band top, the study from r²SCAN's energies, in HSE06's gap of 4.17 eV on r²SCAN's structure, has (+1/−1) at 0.84 eV; (−1/−3) at 3.48 eV. Not all of that study's levels are settled.", "At a charge of −3, it has 3 O at 1.37 Å, where Te had 4 O at 1.87 to 2.12 Å (of which 1 O is now 3.21 Å away), and lies 1.3 Å off the site, and 3 O atoms have moved 0.6 to 0.7 Å off their sites. At a charge of −1, it has 3 O at 1.35 to 1.42 Å, where Te had 4 O at 1.87 to 2.12 Å (of which 1 O is now 3.28 Å away), and lies 1.3 Å off the site.", "The defect's own relaxation in HSE06 gained 0.02 eV at +1, 0.14 eV at 0, 0.03 eV at −1, 0.06 eV at −2 and 0.03 eV at −3.", "The following capture's numbers are only for information, and aren't settled, since one of its two states isn't counted as stable. At a charge of +1 the defect can capture an electron from the conduction-band bottom, which frees 2.97 eV. The atoms then rearrange, by 9.3 amu^½ Å in mass-weighted distance, and give 2.90 eV to phonons, so the emission peaks at 0.07 eV. Of that relaxation, 0.27 eV is the correction for the cell's size, mostly for the ions' polarisation beyond it. The motion and its forces are only those within the cell. An atom moves by 1.5 Å or more, even to the nearest copy of the final structure. By the forces that set off that motion, the phonons' mean energy is 22 meV, and so the Huang–Rhys factor is 131. That makes the band 0.60 eV wide at half its height in the cold, and 0.94 eV at 300 K. The two states' parabolas cross 0.00 eV up, which is the classical barrier to capture without light. Any error in HSE06's gap passes into these energies. This capture is at the level (+1/0), 1.22 eV above the valence-band top and 2.97 eV below the conduction-band bottom. That isn't among the levels above, since the state at a charge of 0 misses being stable by 0.40 eV where it comes nearest. In that state, with one unpaired electron and 72% of the atoms' spin on one Te and three O, it has 3 O at 1.36 to 1.41 Å, where Te had 4 O at 1.87 to 2.12 Å (of which 1 O is now 3.12 Å away), and lies 1.3 Å off the site.", "HSE06 often makes so wide a gap too narrow, by a few tenths of an eV or, in the widest, by over 2 eV, so levels may lie further from one edge or both than is given, and one just inside the true gap may be missed."], "on DD-RSH-CAM": ["Our DFT code then relaxed the perfect cell and seven of the defect's structures in DD-RSH-CAM, on the same lattice. The perfect cell's atoms moved by up to 0.05 Å, which gained 0.74 eV, and the defect's structures were given the same moves beforehand. The valence-band top and the gap of 4.97 eV are DD-RSH-CAM's by our DFT code for the crystal's own cell, whose atoms were relaxed likewise, but on a k-mesh and with its symmetry kept. That widened the gap by 0.08 eV. DD-RSH-CAM's share of exact exchange falls from 100% at short range to 20% at long range, which is the inverse of the crystal's electronic permittivity, and is half way between at 0.4 Å.", "The study in r²SCAN has these doubts. At a charge of −3 a lower form was found that couldn't be counted, so its energy and levels aren't settled. The hybrid started only from its structures and what those became in the other hybrid, so a level beside a charge of −3 isn't settled here either.", "At each structure's end our DFT code searched for a lower electronic state, with the net spin free. The atoms were held in that search, so it can miss a state that is lower only once they have moved. For the states that count it found none more than 0.03 eV lower.", "At a charge of 0 the defect was also relaxed from the structure and spin that it has in HSE06, which gave no clearly lower state that it holds tightly.", "With r²SCAN, VASP also relaxed the states that are stable or nearly so in a larger supercell, of 96 atoms whose images lie 12.4 Å apart, and corrected them likewise. That changed their energies by +0.10 eV at +1, +0.01 eV at 0, +0.07 eV at −1, +0.07 eV at −2 and −0.24 eV at −3. DD-RSH-CAM wasn't run in that cell, and its energies at those charges are given the same changes. A still larger cell might move a level by up to as much again, either way. Any other charge takes the change of the nearest one that was repeated without a trapped carrier. Where its own hole is spread and not trapped, that state takes the change of the one without it.", "As the Fermi level rises through the gap, the defect's charge seems to go from +1 to −1, then −3. (+1/−1) lies 1.21 eV above the valence-band top and 3.76 eV below the conduction-band bottom. It takes more than one electron at once (negative U), and there the charge 0 lies 0.10 eV higher. (−1/−3) isn't settled, and came out 3.93 eV above the valence-band top and 1.04 eV below the conduction-band bottom. It takes more than one electron at once (negative U), and there the charge −2 lies 0.68 eV higher.", "Counting from the valence-band top, the study from r²SCAN's energies, in HSE06's gap of 4.2 eV, has (+1/−1) at 0.84 eV; (−1/−3) at 3.48 eV. That puts (+1/−1) 3.32 eV and (−1/−3) 0.68 eV below HSE06's conduction-band bottom. Not all of that study's levels are settled.", "At a charge of −3, it has 3 O at 1.36 Å, where Te had 4 O at 1.85 to 2.10 Å (of which 1 O is now 3.24 Å away), and lies 1.4 Å off the site, and 3 O atoms have moved 0.6 to 0.8 Å off their sites. At a charge of −1, it has 3 O at 1.34 to 1.41 Å, where Te had 4 O at 1.85 to 2.10 Å (of which 1 O is now 3.30 Å away), and lies 1.3 Å off the site. At a charge of +1, it has 3 O at 1.32 to 1.40 Å, where Te had 4 O at 1.85 to 2.10 Å (of which 1 O is now 2.33 Å away), and lies 0.8 Å off the site, and one O atom has moved 1.5 Å towards the defect's site, and two O have formed a bond of 1.43 Å.", "The defect's own relaxation in DD-RSH-CAM gained 0.07 eV at +1, 0.48 eV at 0, 0.08 eV at −1, 0.08 eV at −2 and 0.10 eV at −3.", "The following capture's numbers are only for information, and aren't settled, since one of its two states isn't counted as stable. At a charge of +1 the defect can capture an electron from the conduction-band bottom, which frees 3.66 eV. Its luminescence isn't settled, since a carrier has a wide orbital, which in so small a cell gains too much by exchange with itself, so these numbers are only for information. The atoms then rearrange, by 11.0 amu^½ Å in mass-weighted distance, and give 3.36 eV to phonons, so the emission peaks at 0.30 eV. Of that relaxation, 0.27 eV is the correction for the cell's size, mostly for the ions' polarisation beyond it. The motion and its forces are only those within the cell. An atom moves by 1.5 Å or more, even to the nearest copy of the final structure. Any error in DD-RSH-CAM's gap passes into these energies. So this capture's relaxation may include a step from one well to another, which one pair of parabolas doesn't describe, and no phonon energy, Huang–Rhys factor, barrier or width is given. This capture is at the level (+1/0), 1.31 eV above the valence-band top and 3.66 eV below the conduction-band bottom. That isn't among the levels above, since the state at a charge of 0 misses being stable by 0.10 eV where it comes nearest. In that state, with one unpaired electron and 90% of the atoms' spin on one O, it has 3 O at 1.35 to 1.40 Å, where Te had 4 O at 1.85 to 2.10 Å (of which 1 O is now 3.25 Å away), and lies 1.4 Å off the site.", "In our tests on oxides of Zn, Cd or main-group metals, DD-RSH-CAM's gap was usually wider than the measured one, in nine of them by 0.7 eV on average. So this gap may be too wide, and levels may lie nearer one edge or both than is given."]}, "run_times": ["HSE06 single point, with a search for lower states, in our DFT code, 2 runs (48 atoms): 364 to 433 s each on 8 vCPUs (Intel Xeon).", "HSE06 relaxation, with a search for lower states, in our DFT code, 9 runs (48 atoms): 136 to 1,994 s each on 8 vCPUs (AMD EPYC, Intel Xeon).", "HSE06 band edges of the host in our DFT code (12 atoms): 13 s on 16 vCPUs (AMD EPYC).", "HSE06 relaxation of the host's own cell in our DFT code (12 atoms): 64 s on 8 vCPUs (Intel Xeon).", "HSE06 band edges of the host in our DFT code (12 atoms): 73 s on 8 vCPUs (Intel Xeon).", "DD-RSH-CAM single point, with a search for lower states, in our DFT code, 2 runs (48 atoms): 391 to 1,113 s each on 8 vCPUs (Intel Xeon).", "DD-RSH-CAM relaxation, with a search for lower states, in our DFT code, 10 runs (48 atoms): 320 to 4,680 s each on 8 vCPUs (AMD EPYC, Intel Xeon).", "DD-RSH-CAM band edges of the host in our DFT code (12 atoms): 32 s on 16 vCPUs (AMD EPYC).", "DD-RSH-CAM relaxation of the host's own cell in our DFT code (12 atoms): 380 s on 8 vCPUs (Intel Xeon).", "DD-RSH-CAM band edges of the host in our DFT code (12 atoms): 66 s on 8 vCPUs (AMD EPYC).", "HSE06 single point of a reference in our DFT code, 2 runs (3 to 12 atoms): 20 to 43 s each on 8 vCPUs (AMD EPYC).", "r²SCAN single point, with a search for lower states, in our DFT code, 4 runs (48 atoms): 55 to 100 s each on 8 vCPUs (AMD EPYC, Intel Xeon).", "r²SCAN single point of a reference in our DFT code, 2 runs (3 to 12 atoms): 4 to 10 s each on 8 vCPUs (AMD EPYC)."]}